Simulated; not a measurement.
{"formula": "CoSbS", "space_group": "Pbca", "property": "point defect", "of": {"defect": "interstitial H"}, "method": {"name": "HSE06 supercell at one k-point, with the atoms held where r²SCAN left them after a search in PBEsol, and corrected for its size", "program": "VASP 6.6.1, with our DFT code for the band gap and the permittivities, and pydefect 0.10.1 for the correction", "known_error": "Hydrogen's levels were 0.09 eV from measured ones on average in eight semiconductors."}, "notes": ["Charges from +1 to −1 were calculated, in a supercell of 96 atoms whose images lie 11.8 Å apart. There, at one mean-value k-point, away from Γ, VASP relaxed twelve defect structures with PBEsol, and then, with r²SCAN, the best at each charge that the defect held. A relaxation stops, often at its first step in the second functional, once it is predicted to gain under 4 meV more in the first or 8 meV in the second, and that gain is counted. One that runs out of steps may have up to 50 meV left. The size correction (after Kumagai and Oba) uses a static permittivity of 25 to 29 by axis.", "VASP then ran HSE06 on three of the defect's structures and on the perfect cell, with the atoms held. Those are the states that were stable in r²SCAN or might become so, and the hybrid hasn't tested any other charge. The valence-band top is the perfect cell's highest level, moved by r²SCAN's step from its k-point to the true top, and the gap of 1.0 eV is HSE06's by our DFT code. These values leave out spin–orbit coupling, which hardly changes the ground state's gap.", "Only its likeliest places were calculated, so a lower one may have been missed."], "caution": "Some of these results are doubtful; see the notes after them.", "structure": {"cell": {"a": 5.845, "b": 5.924, "c": 11.669}, "sites": [["Co", "8c", 0.0152, 0.1801, 0.1401], ["Sb", "8c", 0.1297, 0.1916, 0.9305], ["S", "8c", 0.1254, 0.5563, 0.1859]], "relaxed_in": "r²SCAN", "starting_structure": "a calculated one from the Materials Project"}, "values": {"stable_charges": null, "transition_levels": null}, "ground_state": {"method": "r²SCAN", "program": "our DFT code", "energy_above_hull_meV_per_atom": 50, "magnetic_order": "none"}, "notes_on_the_results": {"notes": ["Its levels in HSE06 aren't settled, since not every run finished soundly.", "Counting from the valence-band top, the study from r²SCAN's energies, in the same gap, has (+1/0) shallow, about 0.011 eV from the conduction-band bottom by a hydrogen-like model.", "These further numbers aren't settled. By HSE06's own states, at +1 and −1, the charge is +1 throughout the gap.", "The remaining notes are on the crystal's structure and ground state.", "The crystal lies 50 meV per atom above another structure of this formula, a measured one (COD 9004094) in space group Pbca too but with its atoms arranged differently.", "In r²SCAN, a gap as narrow as this crystal's is often half the real one, or less."]}, "run_times": {"this_property": ["Our DFT code, r²SCAN single point (24 atoms, 24 k-points): 30 s on 4 vCPUs (Intel Xeon).", "Our DFT code, HSE06 single point with band energies (24 atoms, 75 k-points, bands at 8 k-points): 9.8 min on 32 vCPUs (Intel Xeon).", "Our DFT code, HSE06 single point (24 atoms, 75 k-points): 4.2 min on 32 vCPUs (Intel Xeon).", "Our DFT code, r²SCAN single point with band energies (24 atoms, 75 k-points, bands at 4 k-points): 44 s on 4 vCPUs (Intel Xeon).", "Our DFT code, r²SCAN DFPT Γ-point phonons, permittivity and Born charges with their ground state (24 atoms, 100 k-points, further k-points of its own for the field's response): 8.1 min on 16 vCPUs (Intel Xeon).", "pydefect, finite-size charge corrections, 14 runs: 1 to 3 s each on 4 vCPUs (AMD EPYC), summing to 29 s.", "Its runs, timed or not, include those on the perfect crystal, and the semilocal search for the defect's structures."]}}